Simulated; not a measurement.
{"formula": "Y2CuGa2", "space_group": "P4/mbm", "property": "relaxed structure and formation energy", "method": {"name": "r²SCAN", "program": "dft", "known_error": "On alloys and other crystals with few anions or none in our tests, it missed measured formation enthalpies by 0.05 eV per atom and volumes by 1.5% on average. Its competing phases and elements may have used any of our builds. Put on one zero, their energies agreed within 0.13 meV per atom in nine of ten, but about one magnetic run in fifty ended in another state."}, "notes": ["A learned potential took the relaxation's first steps, and DFT finished it. No distortion of lower symmetry was looked for, except any that an order of spins or orbitals brings, so the crystal may be unstable against one.", "The hull is built from a list of measured and predicted phases of these elements, in the same method. Most of those were relaxed by a learned potential and then loosely by DFT, which in a few left the potential's cell as it was.", "In our tests the cohesive energies of 22 transition metals missed by 0.4 eV per atom on average, and a compound carries its elements' errors in proportion.", "The states at the Fermi level are averaged over about 0.1 eV.", "The formation energy is relative to hcp Y (ferromagnetic in r²SCAN, unlike the real metal; the moments lower that metal by about 40 meV per Y atom), fcc Cu and α-Ga."], "caution": "Some of these results are doubtful; see the notes after them.", "structure": {"cell": {"a": 6.824, "c": 4.485}, "sites": [["Y", "4g", 0.17, 0.67, 0], ["Cu", "2b", 0, 0, 0.5], ["Ga", "4h", 0.3637, 0.8637, 0.5]], "relaxed_in": "r²SCAN", "before_relaxation": {"source": "a calculated one from the Alexandria database", "space_group": "P4/mbm", "cell": {"a": 6.863, "c": 4.512}, "sites": [["Y", "4g", 0.1707, 0.6707, 0], ["Cu", "2b", 0, 0, 0.5], ["Ga", "4h", 0.364, 0.864, 0.5]]}}, "values": {"formation_energy_eV_per_atom": -0.528, "energy_above_hull_meV_per_atom": 126, "cohesive_energy_eV_per_atom": 4.09, "band_gap_eV": 0.0, "states_at_fermi_level_per_eV_per_atom": 0.62, "unenhanced_sommerfeld_coefficient_mJ_per_K2_per_mol_of_atoms": 1.46, "density_g_per_cm3": 6.06, "volume_Å3_per_atom": 20.89, "magnetic_order": "ferromagnetic", "kind_of_order_is_decided_in_this_method": false, "net_moment_μB_per_formula_unit": 0.28, "dimensions_of_bonding": 3, "is_polar": false, "nearest_neighbours_Å": {"Ga–Ga": 2.63, "Cu–Ga": 2.65, "Y–Ga": 2.92}, "neighbours": {"Y": "6 Ga (2 at 2.92 and 4 at 3.07 Å), 5 Y (1 at 3.28 and 4 at 3.58 Å) and 4 Cu at 3.38 Å", "Cu": "4 Ga at 2.65 Å and 8 Y at 3.38 Å [cuboctahedron]", "Ga": "1 Ga at 2.63 Å, 2 Cu at 2.65 Å and 6 Y (2 at 2.92 and 4 at 3.07 Å)"}, "lowest_mixture_of_other_formulas": [{"formula": "YCuGa", "space_group": "Pnma", "share_of_atoms": 0.6, "formation_energy_eV_per_atom": -0.58, "structure_is_from": "Alexandria"}, {"formula": "YGa", "space_group": "Cmcm", "share_of_atoms": 0.4, "formation_energy_eV_per_atom": -0.764, "structure_is_from": "the Materials Project"}], "energy_above_that_mixture_meV_per_atom": 126}, "notes_on_the_results": {"notes": ["Another structure of this formula, one from Alexandria in space group C2/m, lies 110 meV per atom below the crystal. That structure has a formation energy of −0.638 eV per atom and 20.8 Å³ per atom, and is listed with 10 atoms in its primitive cell. On its own mesh of k-points, that structure's gap is zero in r²SCAN.", "The magnetic order is undecided, since the lowest states are too close to rank with confidence. DFT often gives a metal weak moments that the real one lacks, so this one's may not be real."]}, "run_times": {"relaxation_and_ground_state": ["The learned potential PET-MAD, first guess at the structure, which DFT may not use (10 atoms): 13 s on 4 vCPUs (AMD EPYC).", "r²SCAN single point, 11 runs: from 5 s (10 atoms, 144 k-points, light settings) to 68 s (20 atoms, 72 k-points, spin-polarised, light settings) on 4 vCPUs (AMD EPYC), summing to 3.0 min.", "r²SCAN single point (20 atoms, 72 k-points, spin-polarised, light settings): 16 s on 16 vCPUs (Intel Xeon).", "r²SCAN relaxation, 4 runs (10 atoms): from 7 s (400 k-points, 4 steps) to 22 s (180 k-points, spin-polarised, 5 steps) on 16 vCPUs, summing to 57 s.", "r²SCAN relaxation (10 atoms, 180 k-points, 5 steps): 9 s on 4 vCPUs (AMD EPYC).", "r²SCAN single point with band energies (10 atoms, 400 k-points, bands at 128 k-points, spin-polarised): 15 s on 16 vCPUs (AMD EPYC).", "Together these used 37 vCPU-minutes."]}}